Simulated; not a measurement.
{"formula": "SrEu2Al2Ge4", "space_group": "C2/m", "property": "plasma frequency and Fermi velocity", "method": {"name": "r²SCAN", "program": "The DFT code and BoltzTraP2 26.3.1", "known_error": "In our tests on 28 metals, its plasma frequencies missed the measured ones by 13% in the median and were mostly too high, most of all in the magnets Fe and FeSn, at 1.7 and 2.6 times the measured."}, "notes": ["BoltzTraP2 interpolated the bands from 6458 irreducible k-points. The sums over the Fermi surface are at 300 K, without spin–orbit coupling. The plasma frequency is Drude's, unscreened. All electrons are taken to have one mean free path λ, which isn't calculated. Correlations that make electrons heavier are left out.", "These are the figures of the magnetic order that is given, and can change much with that order.", "The remaining notes are on the crystal's structure and ground state.", "r²SCAN puts Eu's filled 4f levels too high, which narrows the gap of a compound of divalent Eu or closes it, and its volume can be 5% too small.", "r²SCAN can choose the wrong magnetic order in a metal."], "caution": "Some of these results are doubtful; see the notes after them.", "structure": {"cell": {"a": 12.319, "b": 4.17, "c": 8.771, "beta": 110.62}, "sites": [["Sr", "2a", 0, 0, 0], ["Eu", "4i", 0.3931, 0, 0.3145], ["Al", "4i", 0.2964, 0, 0.6489], ["Ge", "4i", 0.1027, 0, 0.3928], ["Ge", "4i", 0.287, 0, 0.9446]], "relaxed_in": "r²SCAN", "starting_structure": "a calculated one from the Open Quantum Materials Database"}, "values": {"plasma_frequency_eV": 0.95, "rms_fermi_velocity_1e5_m_per_s": 2.57, "resistivity_times_mean_free_path_1e-16_ohm_m2": 161, "lowest_plasma_frequency_eV": 0.7, "highest_plasma_frequency_eV": 1.25, "resistivity_times_mean_free_path_along_best_axis_1e-16_ohm_m2": 105, "resistivity_times_mean_free_path_along_worst_axis_1e-16_ohm_m2": 258, "spin_polarisation_of_current_percent": 39}, "ground_state": {"method": "r²SCAN", "program": "dft", "energy_above_hull_meV_per_atom": 0, "magnetic_order": "ferromagnetic", "kind_of_order_is_decided_in_this_method": false}, "notes_on_the_results": {"notes": ["The plasma frequency is 1.25 eV along b, 0.83 at 6° from [10−1] and 0.70 at 22° from the normal to the ab plane, with a root mean square of 0.95.", "The resistivity times λ is 105 × 10⁻¹⁶ Ω m² along b, 193 at 3° from [10−1] and 258 at 23° from [101], with a harmonic mean of 161.", "The mean plasma frequency is 0.80 eV for the majority spin and 0.53 eV for the minority spin, which add in squares. In these sums the two spins have 0.10 and 0.02 states per eV and atom, with root-mean-square velocities of 2.34 and 3.60 × 10⁵ m/s. With one relaxation time, the current's spin polarisation is 39%, in favour of the majority spin.", "In this method it has few carriers, whose number rests on a slight overlap of the bands, so these figures are only rough.", "The remaining notes are on the crystal's structure and ground state.", "The magnetic order is undecided, since the lowest states are too close to rank with confidence."]}, "run_times": {"this_property": ["r²SCAN single point with band energies, 20 runs (9 atoms, 480 k-points, spin-polarised): from 28 s (bands at 673 k-points) to 1.7 min (bands at 717 k-points) on 16 vCPUs, summing to 20 min.", "BoltzTraP2, band interpolation and Boltzmann transport, 4 runs (9 atoms, 20 bands): from 6 s (111 irreducible k-points) to 22 s (2,018 irreducible k-points) on 4 vCPUs (Intel Xeon), summing to 45 s.", "BoltzTraP2, band interpolation and Boltzmann transport (9 atoms, 20 bands, 6,458 irreducible k-points): 1.8 min on 32 vCPUs (AMD EPYC).", "Together these used 6.3 vCPU-hours."]}}